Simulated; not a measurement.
{"formula": "KFe(SO4)2·H2O", "space_group": "P2_1/m", "property": "Bader charges", "method": {"name": "r²SCAN+U (U = 2.5 eV on Fe), with Bader's analysis of the density", "program": "our DFT code", "known_error": "In our tests on over 100 crystals, our DFT code's and VASP's mean charges of an element differed by 0.01 e in the median, and by about 0.3 e at most, in perchlorates, where our DFT code's match a calculation with all the electrons."}, "notes": ["Sites are numbered by element in the order of the structure's list, and are given only where an element's atoms differ by 0.05 e or more.", "A Bader charge is not an oxidation state: in a salt it's usually smaller, and in an alloy it also counts how the atoms share the space.", "Our own script averages the atoms' charges, and gives any maximum of the density on a bond between two like atoms of a non-metal or metalloid to those atoms.", "The remaining notes are on the crystal's structure and ground state.", "In our tests on oxides, the gap in r²SCAN with a U missed measured ones by 0.5 eV on average, and was about as often too wide as too narrow.", "r²SCAN+U can choose the wrong magnetic order, or give one to a crystal that really has none."], "structure": {"cell": {"a": 7.928, "b": 5.149, "c": 9.082, "beta": 102.76}, "sites": [["K", "2e", 0.0758, 0.25, 0.2151], ["Fe", "2e", 0.5892, 0.25, 0.2255], ["H", "4f", 0.3279, 0.596, 0.5001], ["S", "2e", 0.163, 0.25, 0.6553], ["S", "2e", 0.6567, 0.25, 0.8819], ["O", "2e", 0.2402, 0.25, 0.5226], ["O", "2e", 0.5604, 0.25, 0.0042], ["O", "2e", 0.6096, 0.25, 0.4542], ["O", "2e", 0.8426, 0.25, 0.9362], ["O", "2e", 0.9757, 0.25, 0.6216], ["O", "4f", 0.226, 0.0164, 0.7519], ["O", "4f", 0.3973, 0.5158, 0.2142]], "relaxed_in": "r²SCAN+U (U = 2.5 eV on Fe)", "starting_structure": "a measured one from the Crystallography Open Database"}, "values": {"mean_charges_e": {"K": 0.91, "Fe": 2.06, "H": 0.65, "S": 4.09, "O": -1.38}, "charges_of_unlike_sites_e": {"O1": -1.42, "O2": -1.4, "O3": -1.22, "O4": -1.41, "O5": -1.41, "O6": -1.39, "O7": -1.4}, "mean_basin_volumes_Å3": {"K": 19.5, "Fe": 7.5, "H": 1.9, "S": 3.5, "O": 15.6}}, "ground_state": {"method": "r²SCAN+U", "program": "our DFT code", "energy_above_hull_meV_per_atom": 0, "magnetic_order": "antiferromagnetic"}, "run_times": {"this_property": ["Our DFT code, r²SCAN+U single point with Bader charges (60 atoms, 60 k-points, spin-polarised): 1.8 min on 16 vCPUs (AMD EPYC)."]}}